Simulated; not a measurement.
{"formula": "YPtSb", "space_group": "F-43m", "property": "the gap in a hybrid whose exact exchange follows the crystal's screening at every distance", "method": {"name": "a range-separated dielectric-dependent hybrid, starting from the crystal as relaxed in r²SCAN", "program": "dft", "run_in": "DD-RSH-CAM", "by_quantity": ["band gap: DD-RSH-CAM; without spin–orbit coupling, which may invert its bands"], "in_general": "DD-RSH-CAM (Chen et al., 2018, Phys. Rev. Materials 2, 073803) has full exact exchange at short range, and at long range a share 1/ε∞, by r²SCAN. Elements beyond Ni bring spin–orbit coupling, except beside some lanthanides. Zero-point motion is omitted. On 37 semiconductors without O or Cu, at measured cells, its mean error was 0.16 eV, and plain HSE06's 0.22. Many oxides' gaps are 0.5 to 1 eV too wide. The DFT code gives the permittivity, the screening and the levels. Our own scripts fit the range, and find the band edges, taking levels between the k-mesh's points from a like hybrid of shorter range.", "caveats": ["Where a band edge is made of d levels whose shell isn't full, DD-RSH-CAM's gap can be far too wide: by 1 to 3 eV in the monoxides from MnO to NiO (Liu et al., 2020, J. Phys.: Condens. Matter 32, 015502). In our tests it is 0.7 eV too wide in TiO₂, whose shell is empty, and in LiCoO₂, whose cobalt has no moment, it is 6.5 eV where HSE06 gives 4.2."]}, "notes": ["The DFT code calculated the crystal as relaxed in r²SCAN, with no atom moved, and made its orbitals self-consistent in the dielectric-dependent hybrid DD-RSH-CAM. Here its share of exact exchange falls from 100% at short range to 5.6% at long range, and the rest is PBE's. The share is half way down when two electrons are 0.36 Å apart.", "The share at long range is the inverse of the electronic permittivity, which by perturbation theory in r²SCAN is 17.9.", "Where a band edge is made of d levels whose shell isn't full, DD-RSH-CAM's gap can be far too wide: by 1 to 3 eV in the monoxides from MnO to NiO (Liu et al., 2020, J. Phys.: Condens. Matter 32, 015502). In our tests it is 0.7 eV too wide in TiO₂, whose shell is empty, and in LiCoO₂, whose cobalt has no moment, it is 6.5 eV where HSE06 gives 4.2."], "caution": "Some of these results are doubtful; see the notes after them.", "values": {"band_gap_by_DD-RSH-CAM_in_eV": null, "excess_of_the_least_direct_gap_over_the_band_gap_by_DD-RSH-CAM_in_eV": null, "electronic_permittivity_by_r²SCAN": 17.89, "inverse_range_of_the_screening_in_Å⁻¹": 1.32}, "structure": {"cell": {"a": 6.585}, "sites": [["Y", "4a", 0, 0, 0], ["Pt", "4c", 0.25, 0.25, 0.25], ["Sb", "4b", 0.5, 0.5, 0.5]], "relaxed_in": "r²SCAN", "starting_structure": "a measured one from the Crystallography Open Database"}, "notes_on_the_results": {"notes": ["The inverse range, μ = 1.32 Å⁻¹, is fitted to the screening, as calculated at 306 wavevectors in the random-phase approximation on r²SCAN's bands.", "Band gap in DD-RSH-CAM, without spin–orbit coupling: 0.66 eV, indirect, from Γ to X. The least direct gap is 0.76 eV, at Γ.", "The gap with the coupling isn't given. With the coupling, r²SCAN's gap is 0.25 eV, but it may be one between inverted bands, which this hybrid would misjudge. In an ordinary gap the coupling makes about the same change in r²SCAN and in the hybrid, and that couldn't be shown here."], "on_the_method": {"caveats": ["The gap with the coupling isn't given. With the coupling, r²SCAN's gap is 0.25 eV, but it may be one between inverted bands, which this hybrid would misjudge."]}}, "run_times": {"this_calculation": ["r²SCAN DFPT permittivity and Born charges with their ground state (3 atoms, 8×8×8 k-mesh, 8×8×8 k-mesh for the density and further k-points of its own for the field's response): 21 s on 4 vCPUs (Intel Xeon).", "RPA@r²SCAN dielectric matrix at one q-point with its ground state (3 atoms, 2×2×2 k-mesh, 641 empty bands, 150 eV screening cutoff): 8 s on 4 vCPUs (Intel Xeon).", "DD-RSH-CAM single point (3 atoms, 6×6×6 k-mesh): 12 s on 16 vCPUs (AMD EPYC).", "Together these used 5.1 vCPU-minutes."]}}